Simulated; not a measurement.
{"material": "amorphous SiO₂/largely crystalline HfO₂ with an oxide layer of 50% C and 50% Ca", "family": "dipole layers between amorphous silica and largely crystalline hafnia", "design": {"dopant": "C", "codopant": "Ca", "share": 50}, "added_cations_1e14_per_cm2": {"C": 3.63, "Ca": 3.63}, "method": "Learned potentials made this structure. NEP89 quenched the two films, and PET-MAD relaxed them, and then, with every mass set to 25 u, melted the middle of the stack at 5000 K, held it at 3200 K for 4.5 ps, cooled it to 1400 K in 9 ps and then to 100 K, and relaxed it. r²SCAN at 500 eV (PAW, Γ point, dipole correction) then relaxed it for up to 12 steps, towards 0.12 eV/Å. Atoms tagged 0 stayed where the potentials put them, and those tagged 2 moved as one body. The undoped stacks' and crystalline oxides' values were calculated beforehand in the DFT code, with the same PAW files. A threshold shift is the vacuum step of a blank, which is the same stack with a layer of HfO₂, less this stack's. In trials with C alone, no chain of bonds joined the silica to the hafnia in 12 of 16 cells. The shift of such a cell is that of two separate faces with the oxide between them, and not of a bonded gate stack. About half of the carbon was free CO₂.", "check_against_measurements": "This method missed its check: for six elements, differences between mean shifts were 0.32 V off, where 0.25 was allowed and predicting no change gives 0.44. That supports a large change's direction, and not its size. The other quantities are unchecked. No measured shift was compared for C. No measured shift was compared for Ca.", "limits": "There is no silicon channel, gate metal or fixed charge, and the layer was put at the interface by hand. The potentials have no explicit long-range electrostatics. PET-MAD's energies favour large dipoles more than r²SCAN's do, so it probably exaggerates differences between layers. The slab's free faces can set its gap. The melt's height is fixed by an assumed volume for each oxide, which the added thickness mostly repeats.", "note": "This is one small glass. Its step scatters from glass to glass by 0.6 to 1.2 V, depending on the layer, so only the mean of many is a prediction. A state's shares are as the DFT code divides it among the atoms, and another division would give other shares.", "zero_of_the_shifts": "The blank only adds HfO₂ to HfO₂, which should shift nothing, yet its vacuum step lies 0.26 ± 0.05 V from that of the stack with no layer, for an unknown cause. So the zero of these shifts is unsure by about that much, and those from the blank were mostly more negative than the measured ones.", "threshold_shift_of_all_cells_V": {"mean": -0.777, "standard_error": 0.092, "cells": 124, "mean_from_the_stack_with_no_layer": -0.517}, "r2SCAN": {"vacuum_step_hafnia_less_silica_eV": -0.121, "slab_gap_eV": 3.761, "highest_filled_state_shares": {"O": 0.94, "Si": 0.0, "Hf": 0.05, "C": 0.0, "Ca": 0.01}, "lowest_empty_state_shares": {"O": 0.64, "Si": 0.34, "Hf": 0.0, "C": 0.0, "Ca": 0.02}, "threshold_shift_V": -0.647, "largest_force_left_eV_per_angstrom": 0.431, "dopants": {"C": {"effective_coordination_number": 2.48, "oxygen_bond_angstrom": 1.223, "share_of_its_oxygens_on_Si": 0.1, "share_of_its_oxygens_on_Hf": 0.4}, "Ca": {"effective_coordination_number": 4.4, "oxygen_bond_angstrom": 2.317, "share_of_its_oxygens_on_Si": 0.62, "share_of_its_oxygens_on_Hf": 0.38}}, "Si_O_Si_bridges": 43, "oxygens_on_one_Si": 9, "O_O_bonds": 0}, "structure_from_the_learned_potentials": {"cell_angstrom": [10.5, 10.5, 30.0], "elements": "O Si Si O O Si Si O O Si O O O O O O Si Si O O O O O Si O O O O O Si O O Si Si Si O O O O O Si O Si O O Si O Si O O O O O O Si Si Si O Si O Si O O O O O Si Si Si O O O O O Hf O O O O O Hf O Hf O Hf O O O O Hf O O O O O Hf O Hf Hf O Hf O O Hf Hf O O O O Hf O O Hf O O Hf Hf O Hf Hf O Hf Hf O O O Hf O O O O Hf O Hf O O Hf Hf O O O O O O O C Ca O O C C O Ca O O O C Ca Ca O O O O O", "tags": "10001001011011011111001100001111101001110010110010011001110010110010011122221221212122121122222112222121121211221221121211111121211221122211111111111111111111111111", "positions_angstrom": [[8.834, 4.058, 10.843], [0.858, 0.258, 6.793], [0.683, 7.931, 6.446], [0.767, 7.976, 8.076], [10.01, 1.872, 17.013], [5.648, 7.048, 6.7], [1.409, 3.101, 6.859], [4.656, 6.156, 13.253], [6.904, 7.275, 5.648], [3.766, 3.057, 10.907], [10.363, 8.815, 12.666], [8.52, 2.298, 8.321], [5.188, 2.57, 11.45], [5.914, 0.126, 11.953], [2.857, 6.079, 8.165], [2.835, 1.743, 10.462], [3.229, 6.808, 13.878], [6.405, 1.658, 11.943], [9.377, 6.723, 11.514], [2.05, 9.062, 10.236], [10.346, 3.455, 6.6], [1.143, 9.414, 5.912], [3.857, 3.975, 9.574], [9.46, 8.365, 11.392], [4.306, 6.373, 6.044], [8.108, 4.556, 7.1], [7.948, 8.412, 7.732], [8.141, 2.042, 5.848], [7.969, 8.919, 11.639], [8.052, 2.948, 9.796], [8.131, 1.503, 15.875], [1.766, 5.33, 10.427], [5.325, 6.512, 11.81], [8.178, 8.204, 6.112], [6.454, 9.265, 11.283], [1.36, 10.481, 8.316], [1.685, 6.778, 5.918], [0.11, 1.74, 10.364], [6.319, 9.463, 9.696], [2.621, 6.06, 15.197], [8.206, 0.493, 6.402], [6.148, 6.028, 7.848], [7.425, 0.812, 14.499], [6.993, 0.261, 7.496], [0.65, 4.25, 12.85], [10.227, 10.085, 13.743], [1.627, 2.932, 8.446], [8.802, 3.104, 6.925], [9.971, 9.046, 10.002], [5.395, 8.51, 7.43], [6.852, 3.969, 9.351], [6.978, 2.019, 13.412], [3.367, 8.402, 14.0], [9.749, 0.4, 6.916], [2.838, 5.842, 6.571], [1.455, 1.844, 9.624], [8.314, 5.662, 10.915], [6.818, 5.817, 11.593], [6.639, 9.308, 8.165], [1.596, 1.596, 6.226], [1.8, 4.988, 12.043], [2.412, 4.269, 6.286], [5.491, 8.12, 11.821], [7.619, 1.795, 10.836], [9.667, 7.594, 5.922], [8.064, 9.692, 5.407], [3.201, 5.484, 9.642], [0.899, 9.18, 9.167], [7.376, 5.182, 8.417], [8.295, 6.104, 9.345], [8.723, 0.24, 13.648], [4.314, 6.266, 10.544], [4.676, 6.553, 22.782], [4.346, 8.303, 24.593], [3.197, 10.053, 24.167], [7.155, 4.803, 24.547], [3.326, 8.594, 20.402], [9.599, 8.306, 24.59], [7.197, 10.056, 22.587], [0.478, 5.118, 17.131], [0.534, 1.303, 23.06], [9.77, 9.965, 18.327], [5.79, 4.802, 23.068], [5.994, 8.368, 21.081], [3.2, 3.053, 24.164], [1.902, 4.808, 24.543], [1.991, 6.215, 19.116], [7.203, 6.547, 22.585], [3.6, 4.577, 20.762], [6.977, 10.081, 20.487], [4.673, 3.053, 22.774], [4.672, 10.056, 22.782], [9.925, 6.557, 22.777], [1.901, 1.303, 24.533], [9.598, 4.808, 24.593], [2.317, 3.144, 20.607], [0.301, 7.746, 17.519], [8.453, 6.554, 24.17], [5.788, 1.305, 23.072], [9.596, 1.299, 24.588], [8.452, 3.054, 24.175], [0.717, 4.545, 20.918], [1.948, 3.057, 22.581], [10.458, 4.729, 19.063], [7.312, 2.826, 20.402], [7.204, 3.054, 22.589], [7.371, 7.064, 17.246], [9.924, 3.057, 22.785], [8.487, 0.975, 20.317], [2.777, 1.822, 17.649], [9.918, 10.053, 22.772], [7.157, 8.303, 24.539], [9.922, 8.152, 19.295], [1.948, 10.05, 22.58], [1.952, 6.553, 22.58], [10.134, 1.336, 19.171], [7.012, 6.679, 20.371], [4.342, 1.308, 24.593], [1.938, 6.568, 17.134], [3.2, 6.552, 24.168], [5.235, 6.526, 19.573], [3.464, 6.566, 20.436], [2.253, 10.188, 20.485], [2.826, 3.344, 16.559], [0.732, 1.286, 20.939], [2.635, 8.451, 16.88], [0.539, 4.807, 23.066], [9.066, 3.246, 19.326], [1.905, 8.305, 24.537], [2.34, 0.542, 16.196], [8.052, 8.478, 19.841], [8.452, 10.053, 24.169], [7.154, 1.308, 24.548], [0.989, 9.649, 16.912], [3.287, 1.464, 19.972], [4.345, 4.799, 24.588], [0.538, 8.307, 23.062], [5.786, 8.304, 23.068], [0.598, 8.688, 20.773], [1.522, 0.238, 18.632], [1.238, 2.921, 18.846], [6.203, 0.085, 18.633], [0.804, 0.616, 13.16], [9.103, 6.198, 19.529], [4.118, 5.667, 17.388], [9.356, 2.014, 15.935], [4.217, 9.759, 15.699], [5.71, 4.506, 16.183], [4.762, 1.197, 17.422], [4.878, 5.043, 16.766], [5.751, 1.221, 18.245], [10.466, 9.554, 15.225], [2.273, 9.487, 12.31], [3.072, 3.895, 12.098], [6.027, 1.34, 21.026], [6.253, 10.388, 14.947], [7.797, 6.945, 16.168], [9.96, 2.373, 12.508], [1.235, 4.001, 15.224], [9.83, 2.624, 14.937], [8.202, 6.819, 15.094], [6.708, 4.694, 20.8], [2.161, 6.44, 12.686], [6.254, 2.336, 18.622]]}, "structure_after_r2SCAN": {"cell_angstrom": [10.5, 10.5, 30.0], "elements": "O Si Si O O Si Si O O Si O O O O O O Si Si O O O O O Si O O O O O Si O O Si Si Si O O O O O Si O Si O O Si O Si O O O O O O Si Si Si O Si O Si O O O O O Si Si Si O O O O O Hf O O O O O Hf O Hf O Hf O O O O Hf O O O O O Hf O Hf Hf O Hf O O Hf Hf O O O O Hf O O Hf O O Hf Hf O Hf Hf O Hf Hf O O O Hf O O O O Hf O Hf O O Hf Hf O O O O O O O C Ca O O C C O Ca O O O C Ca Ca O O O O O", "tags": "10001001011011011111001100001111101001110010110010011001110010110010011122221221212122121122222112222121121211221221121211111121211221122211111111111111111111111111", "positions_angstrom": [[8.904, 4.051, 10.784], [0.858, 0.258, 6.793], [0.683, 7.931, 6.446], [0.767, 7.976, 8.076], [10.329, 1.876, 16.93], [5.648, 7.048, 6.7], [1.409, 3.101, 6.859], [4.808, 6.085, 13.154], [6.904, 7.275, 5.648], [3.822, 3.02, 10.883], [10.501, 8.82, 12.625], [8.52, 2.298, 8.321], [5.223, 2.522, 11.486], [5.972, 0.101, 11.971], [2.857, 6.079, 8.165], [2.891, 1.714, 10.416], [3.41, 6.784, 13.761], [6.474, 1.634, 11.958], [9.483, 6.732, 11.46], [2.079, 9.043, 10.195], [10.346, 3.455, 6.6], [1.143, 9.414, 5.912], [3.917, 3.934, 9.541], [9.544, 8.378, 11.4], [4.306, 6.373, 6.044], [8.108, 4.556, 7.1], [7.948, 8.412, 7.732], [8.141, 2.042, 5.848], [8.045, 8.912, 11.682], [8.067, 2.954, 9.79], [8.422, 1.506, 15.822], [1.834, 5.304, 10.39], [5.44, 6.476, 11.718], [8.178, 8.204, 6.112], [6.541, 9.256, 11.289], [1.36, 10.481, 8.316], [1.685, 6.778, 5.918], [0.152, 1.702, 10.344], [6.394, 9.482, 9.705], [2.844, 5.98, 15.043], [8.206, 0.493, 6.402], [6.148, 6.028, 7.848], [7.724, 0.814, 14.451], [6.993, 0.261, 7.496], [0.735, 4.285, 12.821], [10.512, 10.111, 13.674], [1.627, 2.932, 8.446], [8.802, 3.104, 6.925], [9.98, 9.079, 9.992], [5.395, 8.51, 7.43], [6.852, 3.969, 9.351], [7.133, 1.988, 13.392], [3.588, 8.37, 13.886], [9.749, 0.4, 6.916], [2.838, 5.842, 6.571], [1.494, 1.808, 9.6], [8.427, 5.666, 10.867], [6.936, 5.811, 11.539], [6.639, 9.308, 8.165], [1.596, 1.596, 6.226], [1.885, 4.996, 12.008], [2.412, 4.269, 6.286], [5.564, 8.087, 11.734], [7.632, 1.788, 10.805], [9.667, 7.594, 5.922], [8.064, 9.692, 5.407], [3.264, 5.447, 9.611], [0.899, 9.18, 9.167], [7.376, 5.182, 8.417], [8.344, 6.097, 9.298], [9.042, 0.348, 13.568], [4.424, 6.226, 10.458], [5.288, 6.512, 22.649], [4.957, 8.262, 24.46], [3.809, 10.012, 24.034], [7.766, 4.762, 24.414], [3.893, 8.574, 20.22], [10.21, 8.265, 24.457], [7.809, 10.016, 22.454], [0.935, 5.108, 17.08], [1.145, 1.263, 22.928], [10.305, 9.942, 18.197], [6.402, 4.762, 22.936], [6.54, 8.288, 20.936], [3.812, 3.012, 24.032], [2.514, 4.768, 24.41], [2.787, 6.159, 18.906], [7.815, 6.506, 22.452], [4.195, 4.569, 20.655], [7.478, 10.033, 20.344], [5.285, 3.012, 22.641], [5.283, 10.015, 22.65], [10.536, 6.516, 22.644], [2.513, 1.263, 24.4], [10.21, 4.768, 24.461], [2.89, 3.16, 20.474], [0.831, 7.712, 17.424], [9.065, 6.513, 24.037], [6.4, 1.265, 22.939], [10.208, 1.258, 24.456], [9.063, 3.014, 24.042], [1.303, 4.545, 20.772], [2.56, 3.016, 22.448], [10.934, 4.642, 18.974], [7.811, 2.786, 20.277], [7.815, 3.013, 22.456], [8.467, 6.875, 16.714], [10.536, 3.017, 22.652], [8.997, 0.92, 20.178], [3.288, 1.808, 17.537], [10.529, 10.013, 22.639], [7.768, 8.262, 24.406], [10.443, 8.144, 19.17], [2.56, 10.01, 22.447], [2.564, 6.512, 22.448], [10.653, 1.292, 19.074], [7.618, 6.627, 20.234], [4.954, 1.267, 24.46], [2.443, 6.527, 17.011], [3.812, 6.512, 24.035], [5.91, 6.469, 19.29], [4.196, 6.551, 20.241], [2.805, 10.152, 20.338], [3.273, 3.38, 16.506], [1.289, 1.245, 20.81], [3.104, 8.415, 16.705], [1.15, 4.767, 22.933], [9.566, 3.204, 19.245], [2.516, 8.265, 24.404], [2.797, 0.543, 16.061], [8.57, 8.466, 19.656], [9.063, 10.012, 24.036], [7.766, 1.267, 24.415], [1.47, 9.632, 16.775], [3.823, 1.473, 19.788], [4.956, 4.758, 24.455], [1.149, 8.266, 22.929], [6.398, 8.264, 22.936], [1.165, 8.675, 20.608], [2.051, 0.201, 18.486], [1.724, 2.881, 18.728], [6.695, 0.058, 18.489], [1.092, 0.607, 13.041], [9.642, 6.175, 19.443], [4.87, 5.884, 16.781], [9.645, 2.027, 15.877], [4.639, 9.68, 15.587], [6.203, 4.19, 15.913], [5.272, 1.195, 17.268], [5.498, 4.995, 16.348], [6.26, 1.198, 18.099], [10.808, 9.597, 15.149], [2.543, 9.498, 12.217], [3.134, 3.875, 12.061], [6.553, 1.294, 20.89], [6.652, 10.262, 14.85], [9.129, 6.652, 15.78], [10.134, 2.373, 12.489], [1.571, 3.944, 15.2], [10.085, 2.662, 14.878], [9.754, 6.418, 14.826], [7.24, 4.656, 20.7], [2.315, 6.457, 12.582], [6.776, 2.302, 18.484]]}, "run_times": ["melt and quench of 2 cells with the learned potential PET-MAD, 64 runs (164 atoms): 2,156 to 4,932 s each on 4 vCPUs (AMD EPYC, Intel Xeon).", "r²SCAN relaxation, 125 runs (164 atoms): 141 to 1,114 s each on 16 vCPUs (AMD EPYC, Intel Xeon).", "HSE06 single point, 4 runs (164 atoms): 451 to 696 s each on 16 vCPUs (AMD EPYC)."]}